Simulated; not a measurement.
{"formula": "PbTiO3", "space_group": "P2/c", "property": "relaxed structure and formation energy", "method": {"name": "r²SCAN", "program": "dft", "known_error": "On oxides and halides in our tests, it missed measured formation enthalpies by 0.07 eV per atom and volumes by 1% on average. Its competing phases and elements may have used any of our builds. Put on one zero, their energies agreed within 0.13 meV per atom in nine of ten, but about one magnetic run in fifty ended in another state."}, "notes": ["A learned potential took the relaxation's first steps, and DFT finished it. No distortion of lower symmetry was looked for, except any that an order of spins or orbitals brings, so the crystal may be unstable against one.", "The values with spin–orbit coupling rest on a further run, with no atom moved. All the others leave it out. In our tests on four compounds of Pb, formation energies lay 0.12 eV per atom below measured enthalpies on average without the coupling, and 0.03 below with it.", "The hull is built from a list of measured and predicted phases of these elements, in the same method. Most of those were relaxed by a learned potential and then loosely by DFT, which in a few left the potential's cell as it was.", "In our tests the cohesive energies of 22 transition metals missed by 0.4 eV per atom on average, and a compound carries its elements' errors in proportion.", "Without spin–orbit coupling, which lowers free atoms of Tl, Pb, Bi and Po, the cohesive energy is too high.", "A label such as O1 counts that element's sites, in the structure's order.", "The formation energy is relative to fcc Pb, ω-Ti (lower in r²SCAN than its usual form) and O₂ molecules.", "In a wide-gap oxide of Ti, V, Nb, Ta, Mo or W, the gap in r²SCAN is typically 0 to 15% below the measured edge of absorption, by our tests.", "With spin–orbit coupling a gap in r²SCAN is usually too narrow, so it needn't be nearer the real one than the gap without."], "structure": {"cell": {"a": 5.68, "b": 5.169, "c": 6.022, "beta": 105.38}, "sites": [["Pb", "2e", 0, 0.2089, 0.25], ["Ti", "2f", 0.5, 0.706, 0.25], ["O", "2b", 0.5, 0.5, 0], ["O", "4g", 0.2293, 0.1032, 0.6521]], "relaxed_in": "r²SCAN", "before_relaxation": {"source": "a calculated one from the Alexandria database", "space_group": "C2/c", "cell": {"a": 11.51, "b": 10.594, "c": 6.16, "beta": 106.31}, "sites": [["Pb", "4e", 0, 0.1489, 0.25], ["Pb", "4e", 0, 0.6548, 0.25], ["Ti", "8f", 0.2479, 0.4011, 0.2513], ["O", "8f", 0.1149, 0.1906, 0.6539], ["O", "8f", 0.115, 0.3032, 0.154], ["O", "8f", 0.2457, 0.4984, 0.5021]]}}, "values": {"formation_energy_eV_per_atom": -2.492, "energy_above_hull_meV_per_atom": 52, "cohesive_energy_eV_per_atom": 5.7, "band_gap_eV": 3.14, "gap_is_direct": false, "least_direct_gap_eV": 3.17, "density_g_per_cm3": 5.9, "volume_Å3_per_atom": 17.05, "magnetic_order": "none", "formation_energy_with_spin_orbit_eV_per_atom": -2.434, "band_gap_with_spin_orbit_eV": 3.03, "least_direct_gap_with_spin_orbit_eV": 3.14, "dimensions_of_bonding": 3, "is_polar": false, "nearest_neighbours_Å": {"Ti–O": 1.79, "Pb–O": 2.25}, "neighbours": {"Pb": "4 O (2 at 2.25 and 2 at 2.49 Å) [PbO₄, all to one side, with angles of 77, 85, 88 and 155°]", "Ti": "4 O (2 at 1.79 and 2 at 1.84 Å) [TiO₄ tetrahedron, angles 104 to 114°]", "O1": "2 Ti at 1.84 Å (180° apart)", "O2": "1 Ti at 1.79 Å and 2 Pb at 2.25 and 2.49 Å"}, "shortest_distances_of_other_pairs_Å": {"Pb–Ti": 3.58, "Ti–Ti": 3.69, "Pb–Pb": 3.71}, "lowest_mixture_of_other_formulas": [{"formula": "PbTi3O7", "space_group": "P2_1/m", "share_of_atoms": 0.733, "formation_energy_eV_per_atom": -2.979, "structure_is_from": "the Materials Project"}, {"formula": "PbO", "space_group": "P4/nmm", "share_of_atoms": 0.267, "formation_energy_eV_per_atom": -1.248, "structure_is_from": "the Materials Project"}], "energy_above_that_mixture_meV_per_atom": 26}, "measured": ["Measured on PbTiO3 (macedonite, tetragonal perovskite, P4mm): density 7.82 g/cm³.", "Measured on PbTiO3 (perovskite, P4mm): density 8.014 g/cm³ (from unit-cell volume).", "Measured on PbTiO3 (tetragonal perovskite, P4mm): density 7.97 g/cm³.", "Measured on PbTiO3 (tetragonal, P4mm): formation enthalpy -1145.2 kJ/mol (298 K).", "Measured on PbTiO3 (P4mm): formation enthalpy -1195 kJ/mol (298 K).", "Measured on PbTiO3 (macedonite, P4mm): formation enthalpy -1198.7 kJ/mol (298.15 K).", "Measured on TiPbO3 (P4mm): volume 12.66 Å³/atom (90 K, diffraction).", "Measured on TiPbO3 (P4mm): volume 12.62 Å³/atom (298 K, diffraction).", "Measured on TiPbO3 (P4mm): volume 12.68 Å³/atom (298 K, diffraction)."], "notes_on_the_results": {"notes": ["The crystal's relaxation began in space group C2/c with 20 atoms in the primitive cell, and ended within 0.03 Å of the higher symmetry of space group P2/c.", "Through its 4 O, Pb shares edges with 2 Pb, and corners with 4 Ti. Through its 4 O, Ti shares corners with 4 Pb and 2 Ti (Ti–O–Ti 180°).", "The crystal lies 52 meV per atom above another structure of this formula, a measured one (COD 2107521) in space group P4mm. That structure has a formation energy of −2.544 eV per atom and 13.2 Å³ per atom, and is listed with 5 atoms in its primitive cell. On its own mesh of k-points, that structure's gap is 2.3 eV in r²SCAN.", "No moments survive from a start with parallel spins.", "The band gap is indirect, from the zone-boundary point k = (0.5, 0.5, 0) to the zone-boundary point k = (0.5, 0, 0). The least direct gap lies at the zone-boundary point k = (0.5, 0.5, 0). Here k is in the reciprocal axes of the conventional cell."]}, "run_times": {"relaxation_and_ground_state": ["The learned potential PET-MAD, first guess at the structure, which DFT may not use (20 atoms): 16 s on 4 vCPUs (AMD EPYC).", "r²SCAN single point, 4 runs: from 7 s (10 atoms, 36 k-points) to 21 s (10 atoms, 240 k-points) on 4 vCPUs (AMD EPYC), summing to 67 s.", "r²SCAN relaxation, 2 runs (20 atoms): 15 s (30 k-points, 9 steps) and 18 s (120 k-points, 2 steps) on 16 vCPUs (AMD EPYC).", "r²SCAN relaxation (10 atoms, 60 k-points, 2 steps): 9 s on 4 vCPUs (AMD EPYC).", "r²SCAN single point with band energies (10 atoms, 60 k-points, bands at 126 k-points): 10 s on 16 vCPUs (AMD EPYC).", "r²SCAN single point with band energies (10 atoms, 60 k-points, bands at 10 k-points): 11 s on 4 vCPUs (AMD EPYC).", "r²SCAN+SOC single point with band energies, 2 runs (10 atoms, 36 k-points): 7 s (bands at 11 k-points) and 11 s (with a search for the band edges over many further k-points) on 16 vCPUs (AMD EPYC).", "Together these used 23 vCPU-minutes."]}}